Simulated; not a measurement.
{"formula": "InGaSnO5", "space_group": "P2/m", "property": "Seebeck coefficient against doping and temperature", "of": {"carriers": "holes"}, "method": {"name": "Boltzmann equation at a constant relaxation time, on HSE06's bands with spin–orbit coupling, as our own script fitted them to its levels and r²SCAN's", "program": "The DFT code and BoltzTraP2 26.3.1", "known_error": "In our only tests with gaps over 1 eV in r²SCAN, on three oxides and TiCoSb, whose gaps reach 2.2 eV, it fell short of all 14 measured coefficients, typically by a third."}, "notes": ["BoltzTraP2 interpolated the bands from 119 k-points that symmetry leaves distinct, and misses further points near the edges by about 2 meV.", "Each mass is that of one parabolic band with as many holes and the same conductivity or Seebeck coefficient.", "The values without an axis are for grains of all orientations side by side. In so low a symmetry the axes are the conductivity's principal ones, which are found anew at each doping and temperature.", "While one sign of carrier conducts, the coefficient depends on how the relaxation time changes with energy, and not on its length. The second set of values has scattering in proportion to the density of states, which in doped crystals missed measurements by more, nearly always falling short, and sometimes had the wrong sign.", "Doping only moves the Fermi level in the static crystal's bands, which is crude at 10²¹ per cm³. Phonon drag and polarons are left out, and whether the crystal can be so doped or so heated isn't calculated.", "The remaining notes are on the crystal's structure and ground state.", "The gap of an oxide of Zn, Cd, In or tetravalent Sn in r²SCAN is often half the real one."], "caution": "Some of these results are doubtful; see the notes after them.", "structure": {"cell": {"a": 10.911, "b": 3.216, "c": 11.845, "beta": 99.16}, "sites": [["In", "2m", 0.3819, 0, 0.3299], ["In", "2n", 0.3031, 0.5, 0.0766], ["Ga", "2m", 0.4008, 0, 0.8483], ["Ga", "2n", 0.0853, 0.5, 0.2645], ["Sn", "1a", 0, 0, 0], ["Sn", "1c", 0, 0, 0.5], ["Sn", "2n", 0.3095, 0.5, 0.5926], ["O", "2m", 0.0482, 0, 0.334], ["O", "2m", 0.1852, 0, 0.0271], ["O", "2m", 0.3012, 0, 0.706], ["O", "2m", 0.3091, 0, 0.4845], ["O", "2m", 0.4273, 0, 0.1503], ["O", "2n", 0.0035, 0.5, 0.1156], ["O", "2n", 0.1156, 0.5, 0.548], ["O", "2n", 0.2538, 0.5, 0.2567], ["O", "2n", 0.3721, 0.5, 0.9164], ["O", "2n", 0.4953, 0.5, 0.636]], "relaxed_in": "r²SCAN", "starting_structure": "a calculated one from the Materials Project"}, "values": {"net_doping_per_cm3": [1e+18, 1e+19, 1e+20, 1e+21], "seebeck_coefficient_microvolt_per_K": {"300 K": [799, 601, 403, 208], "600 K": [847, 649, 450, 250], "900 K": [871, 672, 474, 274]}, "seebeck_coefficient_with_scattering_by_density_of_states_microvolt_per_K": {"300 K": [792, 594, 398, 217], "600 K": [841, 643, 444, 243], "900 K": [857, 658, 460, 259]}, "seebeck_coefficient_by_axis_microvolt_per_K": {"best conducting": {"300 K": [817, 619, 421, 223], "600 K": [856, 658, 459, 258], "900 K": [874, 675, 476, 276]}, "second": {"300 K": [743, 545, 347, 154], "600 K": [808, 610, 412, 215], "900 K": [854, 656, 458, 262]}, "third": {"300 K": [772, 574, 375, 177], "600 K": [814, 616, 418, 218], "900 K": [862, 663, 465, 269]}}, "conductivity_over_relaxation_time_1e18_per_ohm_m_s": {"300 K": [0.0025, 0.025, 0.25, 2.4], "600 K": [0.0024, 0.024, 0.24, 2.4], "900 K": [0.0022, 0.021, 0.21, 2.1]}, "conductivity_over_relaxation_time_by_axis_1e18_per_ohm_m_s": {"best conducting": {"300 K": [0.0053, 0.053, 0.53, 5.5], "600 K": [0.0057, 0.057, 0.57, 5.7], "900 K": [0.0053, 0.053, 0.53, 5.3]}, "second": {"300 K": [0.0013, 0.013, 0.13, 1.0], "600 K": [0.00082, 0.0082, 0.082, 0.75], "900 K": [0.00065, 0.0065, 0.065, 0.62]}, "third": {"300 K": [0.00081, 0.0081, 0.08, 0.74], "600 K": [0.0006, 0.006, 0.06, 0.56], "900 K": [0.00049, 0.0049, 0.049, 0.47]}}, "fermi_level_below_the_valence_band_top_eV": {"300 K": [-0.18, -0.12, -0.06, 0.01], "600 K": [-0.4, -0.29, -0.17, -0.04], "900 K": [-0.64, -0.46, -0.28, -0.1]}, "conductivity_mass_in_electron_masses": {"300 K": [11, 11, 11, 12], "600 K": [12, 12, 12, 12], "900 K": [13, 13, 13, 13]}, "seebeck_mass_in_electron_masses": {"300 K": [11, 11, 11, 10], "600 K": [7.7, 7.7, 7.7, 7.3], "900 K": [6.2, 6.2, 6.2, 5.9]}, "highest_power_factor_over_relaxation_time_1e10_W_per_m_K2_s": {"300 K": 11, "600 K": 15, "900 K": 16}, "doping_at_that_power_factor_per_cm3": {"300 K": 1e+21, "600 K": 1e+21, "900 K": 1e+21}, "seebeck_coefficient_at_that_power_factor_microvolt_per_K": {"300 K": 208, "600 K": 250, "900 K": 274}, "gap_of_these_bands_eV": 3.26}, "ground_state": {"method": "r²SCAN", "program": "dft", "energy_above_hull_meV_per_atom": 15, "magnetic_order": "none"}, "notes_on_the_results": {"notes": ["The holes are so heavy that they may hop rather than move in bands, which the calculation assumes.", "The bands are r²SCAN's, corrected by a fit to HSE06's own levels at 48 k-points. Near the edges the fit misses a point that is left out of it by about 15 meV, on average.", "The bands have a gap of 3.26 eV, against a gap of 2.21 eV in r²SCAN with spin–orbit coupling.", "Within 0.3 eV of their top, the valence bands have maxima at Γ (one valley), at Γ (one valley, 0.02 eV lower), at Γ (one valley, 0.04 eV lower), at Γ (one valley, 0.14 eV lower) and further off at other points. Near the valence band's top the fit misses one of HSE06's own levels by 57 meV, so a valley there may be only the fit's, and the holes' masses and coefficients may be well off. Valleys with a barrier of under 15 meV between them count as one.", "The highest power factor is sought among the dopings of 10¹⁷ to 10²¹ per cm³ that give the coefficient the carriers' own sign, and leave the Fermi level within 0.5 eV of the gap. At 300, 600 and 900 K it is still rising at one of those limits."]}, "run_times": {"this_property": ["r²SCAN+SOC single point with band energies, 6 runs (32 atoms, 24 k-points): from 33 s (bands at 10 k-points) to 87 s (bands at 35 k-points) on 16 vCPUs, summing to 5.2 min.", "Gaussian-process model of a hybrid's correction to the bands, 4 runs: 2 s each on 4 vCPUs (AMD EPYC), summing to 8 s.", "HSE06+SOC single point with band energies, 7 runs (32 atoms, 15 k-points, bands at 6 k-points, light settings): 85 s to 2.9 min each on 32 vCPUs, summing to 13 min.", "BoltzTraP2, band interpolation and Boltzmann transport (32 atoms, 24 bands, 119 irreducible k-points): 5 s on 4 vCPUs (AMD EPYC).", "BoltzTraP2, band interpolation and search for valleys (32 atoms, 24 bands, 119 irreducible k-points): 2 s on 4 vCPUs (AMD EPYC).", "Together these used 8.2 vCPU-hours."]}}